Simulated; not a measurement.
{"formula": "Ag2GeSeS2", "space_group": "Cmc2_1", "property": "surface energy and band edges", "of": {"face": "(1 1 0)", "termination": "AgS, with Ag at 1.71 Å beneath it as cut"}, "method": {"name": "r²SCAN on a slab", "program": "dft"}, "notes": ["The cut breaks 8.7 Ag–S (2.52 to 2.53 Å) and 4.3 Ag–Se (2.72 Å) bonds per nm², for the two new faces together.", "The slab is bare and stoichiometric. A learned potential (PET-OMat) chose its cut and starting positions, from which r²SCAN relaxed it.", "The remaining notes are on the crystal's structure and ground state.", "r²SCAN puts Cu's and Ag's filled d levels too high, so such a compound's gap is typically 0.6 to 1.1 eV too narrow, and can close."], "caution": "Some of these results are doubtful; see the notes after them.", "structure": {"cell": {"a": 11.938, "b": 7.113, "c": 6.653}, "sites": [["Ag", "8b", 0.1678, 0.1428, 0], ["Ge", "4a", 0, 0.3344, 0.4588], ["Se", "4a", 0, 0.347, 0.8302], ["S", "8b", 0.1554, 0.1912, 0.3758]], "relaxed_in": "r²SCAN", "starting_structure": "a calculated one, made by putting other elements into a structure from the Materials Project or the Crystallography Open Database and relaxing it with the learned potential PET-OMat", "slab": {"atoms": 24, "thickness_A": 12.2, "surface_cell": {"a": 6.65, "b": 6.95, "gamma": 90.0}}}, "values": {"surface_energy_J_per_m2": null, "ionisation_energy_eV": null, "electron_affinity_eV": null}, "ground_state": {"method": "r²SCAN", "program": "dft", "energy_above_hull_meV_per_atom": 9, "magnetic_order": "none"}, "notes_on_the_results": {"notes": ["More than 3.5 Å below the face, neighbouring atoms move 0.6 Å against each other as the slab relaxes, so it may no longer be a piece of this crystal. So its figures are unreliable, and none is given as a value."], "on_the_method": {"known_error": "None applies, since it gives no value."}}, "run_times": {"this_property": ["The learned potential PET-OMat, first guess at the structure, which DFT may not use (12 atoms): 13 s on 4 vCPUs (AMD EPYC).", "The learned potential PET-OMat, screening and relaxations of candidate slabs, 3 runs (at most 128 atoms): from 74 s (1 face) to 5.2 min (12 faces) on 16 vCPUs (AMD EPYC), summing to 7.9 min.", "r²SCAN relaxation in a fixed cell, 7 runs (cell with vacuum): from 46 s (36 atoms, 8 k-points, 6 steps) to 1.7 min (60 atoms, 8 k-points, 6 steps) on 16 vCPUs (AMD EPYC), summing to 7.2 min.", "r²SCAN single point, 7 runs: from 17 s (12 atoms, 120 k-points) to 63 s (36 atoms, 6 k-points, cell with vacuum) on 4 vCPUs (AMD EPYC), summing to 3.9 min.", "r²SCAN single point, 6 runs (cell with vacuum): from 23 s (24 atoms, 25 k-points) to 64 s (60 atoms, 15 k-points) on 16 vCPUs (AMD EPYC), summing to 3.4 min.", "r²SCAN single point with band energies, 3 runs (cell with vacuum): from 59 s (36 atoms, 25 k-points, bands at 16 k-points) to 2.2 min (60 atoms, 15 k-points, bands at 14 k-points) on 16 vCPUs (AMD EPYC), summing to 4.2 min.", "r²SCAN single point with band energies, 2 runs (12 atoms, bands at 1 k-point): 9 s (64 k-points) and 12 s (105 k-points) on 4 vCPUs (AMD EPYC).", "HSE06 single point with band energies (12 atoms, 64 k-points, bands at 1 k-point): 50 s on 16 vCPUs (AMD EPYC).", "HSE06 single point, 3 runs (cell with vacuum): from 5.0 min (24 atoms, 9 k-points) to 15 min (36 atoms, 6 k-points) on 16 vCPUs (AMD EPYC), summing to 26 min.", "Together these used 14 vCPU-hours.", "These runs were for 4 cuts of its faces together."]}}